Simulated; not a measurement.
{"formula": "Ag2WO4", "space_group": "Fd-3m", "property": "relaxed structure and ground state", "method": {"name": "r²SCAN+rVV10", "program": "dft", "spin_orbit_shift_from": {"band gap": "r²SCAN+rVV10+SOC", "formation energy": "r²SCAN+rVV10+SOC"}, "in_general": "The crystal is relaxed with density functional theory in a plane-wave PAW code, using r²SCAN+rVV10, with spin. That is r²SCAN, a meta-GGA functional, with the nonlocal rVV10 term for dispersion forces. DFT starts from a learned potential's guess (PET-MAD or PET-OMat) where that lies near the starting structure, and from the starting structure too where the guess goes far. A few collinear magnetic orders are tried wherever a moment survives, and the relaxation keeps the starting symmetry unless such an order lowers it. All this is at 0 K, for perfectly ordered crystals, without zero-point energy, spin–orbit coupling or a Hubbard U."}, "structure": {"origin_choice": 2, "cell": {"a": 9.286}, "sites": [["Ag", "16c", 0, 0, 0], ["W", "8b", 0.375, 0.375, 0.375], ["O", "32e", 0.264, 0.264, 0.264]], "relaxed_in": "r²SCAN+rVV10", "starting_structure": "a calculated one from the Open Quantum Materials Database", "before_relaxation": {"space_group": "Fd-3m", "origin_choice": 2, "cell": {"a": 9.34}, "sites": [["Ag", "16c", 0, 0, 0], ["W", "8b", 0.375, 0.375, 0.375], ["O", "32e", 0.2635, 0.2635, 0.2635]]}}, "values": {"volume_Å3_per_atom": 14.3, "density_g_per_cm3": 7.69, "formation_energy_eV_per_atom": -1.401, "cohesive_energy_eV_per_atom": 5.13, "band_gap_eV": 2.04, "least_direct_gap_eV": 2.04, "formation_energy_with_spin_orbit_eV_per_atom": -1.391, "band_gap_with_spin_orbit_eV": 1.96, "magnetic_order": "none"}, "notes_on_the_results": {"notes": ["Relaxed Ag₂WO₄: space group Fd-3m, 14 atoms in the primitive cell, 14.30 Å³ per atom, 7.69 g/cm³", "Neighbours: Ag has 6 O at 2.46 Å [AgO₆ octahedron, angles 84 to 96°]. W has 4 O at 1.79 Å [WO₄ tetrahedron]. O has 1 W at 1.79 Å and 3 Ag at 2.46 Å. The shortest Ag–Ag distance is 3.28 Å and Ag–W 3.85 Å.", "Formation energy: −1.401 eV per atom, from fcc Ag (space group Fm-3m), bcc W (space group Im-3m) and O₂ molecules.", "Magnetism: no moments survive from a start with parallel spins.", "Band gap (r²SCAN+rVV10): 2.04 eV, direct, at Γ.", "Band gap in r²SCAN+rVV10, with spin–orbit coupling: 1.96 eV, against 2.04 eV without it. With it the gap is direct, or nearly so.", "In r²SCAN+rVV10 the coupling raises the formation energy by 0.010 eV per atom, to −1.391."]}, "run_times": {"this_calculation": ["The learned potential PET-MAD, first guess at the structure, which DFT may not use (14 atoms): 17 s on 4 vCPUs (AMD EPYC).", "r²SCAN+rVV10 single point, 3 runs (14 atoms): from 4 s (3×3×3 k-mesh) to 11 s (4×4×4 k-mesh, spin-polarised) on 4 vCPUs (AMD EPYC), summing to 22 s.", "r²SCAN+rVV10 relaxation (14 atoms, 4×4×4 k-mesh, 5 steps): 13 s on 4 vCPUs (AMD EPYC).", "r²SCAN+rVV10 single point with band energies, 2 runs (14 atoms, 4×4×4 k-mesh): 4 s (bands at 2 k-points) and 10 s (bands at 32 k-points) on 4 vCPUs (AMD EPYC).", "r²SCAN+rVV10+SOC single point with band energies (14 atoms, 3×3×3 k-mesh, bands at 6 k-points): 7 s on 16 vCPUs (Intel Xeon).", "Together these used 6.3 vCPU-minutes."]}}